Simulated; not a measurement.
{"formula": "BaClF", "space_group": "P4/nmm", "property": "relaxed structure and ground state", "method": {"name": "PBEsol", "program": "dft", "in_general": "The crystal is relaxed with density functional theory in a plane-wave PAW code, using PBEsol, a GGA functional, with spin. DFT starts from a learned potential's guess (PET-MAD or PET-OMat) where that lies near the starting structure, and from the starting structure too where the guess goes far. A few collinear magnetic orders are tried wherever a moment survives, and the relaxation keeps the starting symmetry unless such an order lowers it. All this is at 0 K, for perfectly ordered crystals, without zero-point energy, spin–orbit coupling, a Hubbard U or long-range dispersion forces."}, "values": {"volume_Å3_per_atom": 22.54, "density_g_per_cm3": 4.71, "formation_energy_eV_per_atom": -3.336, "band_gap_eV": 5.22, "least_direct_gap_eV": 5.22, "magnetic_order": "none"}, "structure": {"origin_choice": 2, "cell": {"a": 4.344, "c": 7.165}, "sites": [["Ba", "2c", 0.25, 0.25, 0.2054], ["Cl", "2c", 0.25, 0.25, 0.6477], ["F", "2a", 0.75, 0.25, 0]], "relaxed_in": "PBEsol", "starting_structure": "a measured one from the Crystallography Open Database", "before_relaxation": {"space_group": "P4/nmm", "origin_choice": 2, "cell": {"a": 4.394, "c": 7.225}, "sites": [["Ba", "2c", 0.25, 0.25, 0.2049], ["Cl", "2c", 0.25, 0.25, 0.6472], ["F", "2a", 0.75, 0.25, 0]]}}, "measured": ["Measured at an unlisted temperature: a = 4.394 Å and c = 7.225 Å (Sauvage, Acta Crystallographica B, 1974; COD 9013891). The relaxed volume is 3.1% smaller. In the measured cell, the relaxed fractional coordinates put every atom within 0.01 Å of its measured place."], "notes_on_the_results": {"notes": ["Relaxed BaClF: space group P4/nmm, 6 atoms in the primitive cell, 22.54 Å³ per atom, 4.71 g/cm³", "Neighbours: Ba has 4 F at 2.62 Å and 5 Cl (1 at 3.17 and 4 at 3.25 Å) [1 more Cl at 4.00 Å]. Cl has 5 Ba (1 at 3.17 and 4 at 3.25 Å). F has 4 Ba at 2.62 Å.", "Formation energy: −3.336 eV per atom, from bcc Ba (space group Im-3m), Cl₂ molecules and F₂ molecules.", "Magnetism: no moments survive from a start with parallel spins.", "Band gap (PBEsol): 5.22 eV, direct, at Γ."]}, "run_times": {"this_calculation": ["PBEsol single point, 2 runs (6 atoms): 3 s (64 k-points, spin-polarised) and 3 s (294 k-points) on 4 vCPUs (AMD EPYC).", "PBEsol relaxation (6 atoms, 64 k-points, 6 steps): 6 s on 4 vCPUs (AMD EPYC).", "PBEsol single point with band energies, 2 runs (6 atoms, 64 k-points): 2 s (bands at 3 k-points) and 3 s (bands at 63 k-points) on 4 vCPUs (AMD EPYC).", "Together these used 68 vCPU-seconds."]}}